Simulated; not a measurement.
{"formula": "CaMgInSn", "space_group": "Pmmm", "property": "relaxed structure and formation energy", "method": {"name": "r²SCAN", "program": "dft", "known_error": "On alloys and other crystals with few anions or none in our tests, it missed measured formation enthalpies by 0.05 eV per atom and volumes by 1.5% on average. Its competing phases and elements may have used any of our builds. Put on one zero, their energies agreed within 0.13 meV per atom in nine of ten, but about one magnetic run in fifty ended in another state."}, "notes": ["A learned potential took the relaxation's first steps, and DFT finished it. No distortion of lower symmetry was looked for, except any that an order of spins or orbitals brings, so the crystal may be unstable against one.", "The values with spin–orbit coupling rest on a further run, with no atom moved. All the others leave it out.", "The hull is built from a list of measured and predicted phases of these elements, in the same method. Most of those were relaxed by a learned potential and then loosely by DFT, which in a few left the potential's cell as it was.", "The states at the Fermi level are averaged over about 0.1 eV.", "Our list of phases has no other structure of this formula, so none was compared.", "r²SCAN puts grey tin, the reference for Sn, about 0.1 eV per atom too far below white tin, the metal (against the real difference in Mehl et al., arXiv:2010.07168). So a metal's formation energy can be about 0.1 eV too high for each Sn atom, as our fit to measured intermetallics also finds, with a wide scatter. That changes its energy above the hull only where elemental Sn is a competing phase."], "values": {"formation_energy_eV_per_atom": -0.416, "energy_above_hull_meV_per_atom": 103, "cohesive_energy_eV_per_atom": 2.78, "band_gap_eV": 0.0, "states_at_fermi_level_per_eV_per_atom": 0.33, "unenhanced_sommerfeld_coefficient_mJ_per_K2_per_mol_of_atoms": 0.79, "density_g_per_cm3": 4.94, "volume_Å3_per_atom": 25.04, "magnetic_order": "none", "formation_energy_with_spin_orbit_eV_per_atom": -0.417, "band_gap_with_spin_orbit_eV": 0.0, "states_at_fermi_level_with_spin_orbit_per_eV_per_atom": 0.33, "dimensions_of_bonding": 3, "is_polar": false, "nearest_neighbours_Å": {"Ca–Sn": 3.24, "Mg–In": 3.24}, "neighbours": {"Ca": "4 Sn at 3.24 Å, 4 In at 3.28 Å and 4 Mg at 3.34 Å", "Mg": "4 In at 3.24 Å, 4 Sn at 3.28 Å and 4 Ca at 3.34 Å [cuboctahedron]", "In": "4 Mg at 3.24 Å, 4 Ca at 3.28 Å and 4 Sn at 3.34 Å [cuboctahedron]", "Sn": "4 Ca at 3.24 Å, 4 Mg at 3.28 Å and 4 In at 3.34 Å [cuboctahedron]"}, "lowest_mixture_of_other_formulas": [{"formula": "CaIn2", "space_group": "P6_3/mmc", "share_of_atoms": 0.375, "formation_energy_eV_per_atom": -0.594, "structure_is_from": "the Materials Project"}, {"formula": "Mg2Sn", "space_group": "Fm-3m", "share_of_atoms": 0.25, "formation_energy_eV_per_atom": -0.26, "structure_is_from": "the Materials Project"}, {"formula": "CaMgSn", "space_group": "Pnma", "share_of_atoms": 0.25, "formation_energy_eV_per_atom": -0.65, "structure_is_from": "the Materials Project"}, {"formula": "CaSn2", "space_group": "R-3m", "share_of_atoms": 0.125, "formation_energy_eV_per_atom": -0.548, "structure_is_by_analogy": true}], "energy_above_that_mixture_meV_per_atom": 103}, "structure": {"cell": {"a": 4.497, "b": 4.673, "c": 4.766}, "sites": [["Ca", "1a", 0, 0, 0], ["Mg", "1g", 0, 0.5, 0.5], ["In", "1d", 0.5, 0, 0.5], ["Sn", "1f", 0.5, 0.5, 0]], "relaxed_in": "r²SCAN", "before_relaxation": {"source": "a calculated one from the Alexandria database", "space_group": "Pmmm", "cell": {"a": 4.448, "b": 4.753, "c": 4.846}, "sites": [["Ca", "1a", 0, 0, 0], ["Mg", "1g", 0, 0.5, 0.5], ["In", "1d", 0.5, 0, 0.5], ["Sn", "1f", 0.5, 0.5, 0]]}}, "notes_on_the_results": {"notes": ["The formation energy is relative to fcc Ca, hcp Mg, tetragonal In and grey Sn.", "No lower state came from starting with parallel or opposed spins."]}, "run_times": {"relaxation_and_ground_state": ["The learned potential PET-MAD, first guess at the structure, which DFT may not use (4 atoms): 11 s on 4 vCPUs (Intel Xeon).", "r²SCAN single point, 10 runs: from 8 s (4 atoms, 96 k-points, spin-polarised) to 18 s (8 atoms, 168 k-points, spin-polarised, light settings) on 4 vCPUs (AMD EPYC), summing to 1.9 min.", "r²SCAN relaxation (4 atoms, 392 k-points, 5 steps): 15 s on 4 vCPUs (AMD EPYC).", "r²SCAN relaxation (4 atoms, 1,960 k-points, 5 steps): 13 s on 16 vCPUs (AMD EPYC).", "r²SCAN single point with band energies (4 atoms, 432 k-points, bands at 341 k-points): 14 s on 4 vCPUs (AMD EPYC).", "r²SCAN single point with density of states (4 atoms, 1,458 k-points): 19 s on 4 vCPUs (AMD EPYC).", "r²SCAN+SOC single point with density of states (4 atoms, 1,458 k-points): 22 s on 16 vCPUs (AMD EPYC).", "Together these used 21 vCPU-minutes."]}}